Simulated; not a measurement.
{"formula": "Mg2CoIr5B2", "space_group": "P4/mbm", "property": "dilute substitutional solute", "of": {"solute": "Cu"}, "method": {"name": "r²SCAN supercell, relaxed in a fixed cell and corrected for its strain", "program": "dft", "known_error": "In pure non-magnetic metals, plain r²SCAN missed 22 measured heats of solution by 0.13 eV on average and up to 0.5, 32 changes of volume by 0.6 Å³ and up to 3.8, with transition metals' the worst, and 18 bindings with a vacancy by 0.07 eV and up to 0.2, and all three heats at saturation were 0.3 to 0.7 eV too high; no compound was checked; no magnet was checked in this functional."}, "notes": ["An element's sites are numbered in the order in which the structure lists them.", "The values leave out spin–orbit coupling.", "The remaining notes are on the crystal's structure and ground state.", "r²SCAN can give a metal moments that are too large, or that the real one lacks, and can choose the wrong order."], "structure": {"cell": {"a": 9.376, "c": 2.908}, "sites": [["Mg", "4g", 0.1764, 0.6764, 0], ["Co", "2a", 0, 0, 0], ["Ir", "2c", 0, 0.5, 0.5], ["Ir", "8j", 0.0713, 0.2144, 0.5], ["B", "4g", 0.3735, 0.8735, 0]], "relaxed_in": "r²SCAN", "starting_structure": "a calculated one from the Materials Project"}, "values": {"replaces": "Co", "heat_of_solution_from_its_element_eV": -0.25, "chemical_potential_of_the_replaced_atom_for_that_heat_from_its_element_eV": -0.34, "heat_of_solution_at_saturation_eV": -0.04, "change_of_volume_Å3_per_solute_atom": -0.4}, "ground_state": {"method": "r²SCAN", "program": "dft", "energy_above_hull_meV_per_atom": 0, "magnetic_order": "antiferromagnetic"}, "notes_on_the_results": {"notes": ["One atom of Cu took the place of one of Co or Ir or Mg or B in an antiferromagnetic supercell of 80 atoms that repeats every 11.0 Å, and the atoms were relaxed in the fixed cell. Each of five unlike sites was calculated.", "Its heat of solution on Co is −0.25 eV, counted from fcc Cu (space group Fm-3m), so dissolving it gives off heat. That is for the growth of the host that favours the solute most, with a chemical potential, counted from the element at 0 K, of −0.34 eV for Co, in equilibrium with elemental Ir and solid Mg₆Ir₁₁B₆ (structure by analogy). The heat would be 0.47 eV on Ir2, 0.53 eV on Mg, 0.89 eV on Ir1 and 2.43 eV on B, in the growth that favours each. So those differences needn't be site preferences. The Cu prefers the site of Co to that of Mg by 0.95 eV where the host is grown poorest in Co, the site of Co to that of Ir2 by 0.38 eV where it is poorest in Ir, the site of Co to that of Mg by 0.44 eV where it is poorest in Mg, and the site of Co to that of Ir2 by 0.52 eV where it is poorest in B. At saturation the heat on Co is −0.04 eV, with chemical potentials, counted from the elements at 0 K, of 0.00 eV for Cu and −0.13 eV for Co, in equilibrium with solid Mg₂Ir₅CuB₂ from Alexandria. That heat depends on how stable solid Mg₂Ir₅CuB₂ really is, for which only a predicted structure was used. With little or no cost even then, it may dissolve far beyond the dilute limit, or form a compound that isn't listed.", "With the Cu on Co, relaxing moves the nearest atoms: 8 Ir by 0.01 Å outwards; 2 Co by under 0.01 Å. The Cu stays on the site, and as nearest neighbours has 8 Ir at 2.58 Å and 2 Co at 2.91 Å. By the cell's stress and the host's bulk modulus, each atom of Cu would shrink the crystal by 0.4 Å³, or 3% of a mean atom's volume. The Cu itself has next to no moment. The cell has a net moment of 2.72 μB.", "On Ir2 the Cu would change the volume by −1.2 Å³, and has 2 B at 2.19 Å and 2 Co at 2.51 Å. On Mg it would change the volume by −2.1 Å³, and has 3 B at 2.57 to 2.92 Å, 10 Ir at 2.75 to 2.93 Å and 2 Mg at 2.84 Å. On Ir1 it would change the volume by −0.9 Å³, and has 4 B at 2.23 Å. On B it would change the volume by +9.7 Å³, and has 6 Ir at 2.36 to 2.41 Å and 1 Mg at 2.51 Å.", "No site between the atoms was calculated. Each cell was relaxed again after the Cu had been pushed 0.3 Å off its place, so that no symmetry could hold it. That gained no more than 0.02 eV. A lower form may still have been missed. Zero-point motion and the entropy of vibrations are left out."]}, "run_times": {"this_property": ["Choice of a supercell: 1 s on 16 vCPUs (AMD EPYC).", "r²SCAN single point (40 atoms, 288 k-points, spin-polarised): 81 s on 16 vCPUs (AMD EPYC).", "r²SCAN single point, 17 runs (spin-polarised): from 61 s (40 atoms, 288 k-points) to 17 min (80 atoms, 144 k-points) on 16 vCPUs, summing to 67 min.", "r²SCAN relaxation in a fixed cell, 15 runs (80 atoms, 3×3×3 k-mesh, spin-polarised): from 71 s (4 steps) to 7.0 min (5 steps) on 16 vCPUs (AMD EPYC), summing to 62 min.", "Together these used 35 vCPU-hours.", "Its runs, timed or not, include those on the perfect crystal, but not any shared ones behind its elements' energies and its competing phases."]}}